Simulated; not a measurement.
{"formula": "Cu6AuGe2", "space_group": "P-62m", "property": "Bader charges", "method": {"name": "r²SCAN, with Bader's analysis of the density", "program": "our DFT code", "known_error": "In our tests on over 100 crystals, our DFT code's and VASP's mean charges of an element differed by 0.01 e in the median, and by about 0.3 e at most, in perchlorates, where our DFT code's match a calculation with all the electrons."}, "notes": ["A Bader charge is not an oxidation state: in a salt it's usually smaller, and in an alloy it also counts how the atoms share the space.", "Our own script averages the atoms' charges, and gives any maximum of the density on a bond between two like atoms of a non-metal or metalloid to those atoms.", "Electrons between the atoms, as in an electride, count as an atom's unless the density has a maximum there.", "The values leave out spin–orbit coupling."], "values": {"mean_charges_e": {"Cu": 0.13, "Au": -0.56, "Ge": -0.11}, "mean_basin_volumes_Å3": {"Cu": 11.9, "Au": 18.3, "Ge": 15.2}}, "structure": {"cell": {"a": 7.144, "c": 2.721}, "sites": [["Cu", "3f", 0.3695, 0, 0], ["Cu", "3g", 0.683, 0, 0.5], ["Au", "1a", 0, 0, 0], ["Ge", "2d", "1/3", "2/3", 0.5]], "relaxed_in": "r²SCAN", "starting_structure": "a calculated one from the Alexandria database"}, "ground_state": {"method": "r²SCAN", "program": "our DFT code", "energy_above_hull_meV_per_atom": 97, "magnetic_order": "none"}, "run_times": {"this_property": ["Our DFT code, r²SCAN single point with Bader charges (9 atoms, 882 k-points): 71 s on 4 vCPUs (Intel Xeon)."]}}